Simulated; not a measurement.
{"material": "amorphous SiO₂/largely crystalline HfO₂ with an oxide layer of 75% V and 25% Dy", "family": "dipole layers between amorphous silica and largely crystalline hafnia", "design": {"dopant": "V", "codopant": "Dy", "share": 25}, "added_cations_1e14_per_cm2": {"Dy": 1.81, "V": 5.44}, "method": "Learned potentials made this structure. NEP89 quenched the two films, and PET-MAD relaxed them, and then, with every mass set to 25 u, melted the middle of the stack at 5000 K, held it at 3200 K for 4.5 ps, cooled it to 1400 K in 9 ps and then to 100 K, and relaxed it. r²SCAN in our DFT code at 500 eV (PAW, Γ point, dipole correction) then relaxed it for up to 12 steps, towards 0.12 eV/Å. Atoms tagged 0 stayed where the potentials put them, and those tagged 2 moved as one body. The undoped stacks' and crystalline oxides' values were calculated beforehand in our DFT code, with the same PAW files. A threshold shift is the vacuum step of a blank, which is the same stack with a layer of HfO₂, less this stack's. The learned potential is poor for open 4f shells, so it melted Y in place of Dy, and only the DFT relaxation tells the two apart. There Dy is trivalent, with its 4f electrons held in the core, so their levels are left out of the gap.", "check_against_measurements": "This method missed its check: for six elements, differences between mean shifts were 0.32 V off, where 0.25 was allowed and predicting no change gives 0.44. That supports a large change's direction, and not its size. The other quantities are unchecked. Measured with Dy alone, in other stacks: about −0.25 V from a 1 nm cap, of which an unknown share reached the interface (Van Elshocht et al., Journal of Vacuum Science and Technology B 27, 209, 2009). No measured shift was compared for V.", "limits": "There is no silicon channel, gate metal or fixed charge, and the layer was put at the interface by hand. The potentials have no explicit long-range electrostatics. PET-MAD's energies favour large dipoles more than r²SCAN's do, so it probably exaggerates differences between layers. The slab's free faces can set its gap. The melt's height is fixed by an assumed volume for each oxide, which the added thickness mostly repeats.", "note": "This is one small glass. Its step scatters from glass to glass by 0.6 to 1.2 V, depending on the layer, so only the mean of many is a prediction. A state's shares are as our DFT code divides it among the atoms, and another division would give other shares.", "caution": "Some of these results are doubtful; see the notes after them.", "zero_of_the_shifts": "The blank only adds HfO₂ to HfO₂, which should shift nothing, yet its vacuum step lies 0.26 ± 0.05 V from that of the stack with no layer, for an unknown cause. So the zero of these shifts is unsure by about that much, and those from the blank were mostly more negative than the measured ones. This layer's mean shift is negative from the blank and positive from the stack with no layer, so the calculation doesn't show which way it moves a threshold.", "threshold_shift_of_all_cells_V": {"mean": -0.246, "standard_error": 0.07, "cells": 124, "mean_from_the_stack_with_no_layer": 0.017}, "r2SCAN": {"vacuum_step_hafnia_less_silica_eV": -1.14, "slab_gap_eV": 2.182, "highest_filled_state_shares": {"Si": 0.0, "O": 0.96, "Hf": 0.03, "V": 0.0, "Dy": 0.01}, "lowest_empty_state_shares": {"Si": 0.0, "O": 0.26, "Hf": 0.03, "V": 0.71, "Dy": 0.0}, "threshold_shift_V": -0.693, "largest_force_left_eV_per_angstrom": 0.296, "dopants": {"Dy": {"effective_coordination_number": 5.99, "oxygen_bond_angstrom": 2.261, "share_of_its_oxygens_on_Si": 0.18, "share_of_its_oxygens_on_Hf": 0.64}, "V": {"effective_coordination_number": 3.53, "oxygen_bond_angstrom": 1.699, "share_of_its_oxygens_on_Si": 0.39, "share_of_its_oxygens_on_Hf": 0.35}}, "Si_O_Si_bridges": 42, "oxygens_on_one_Si": 12, "O_O_bonds": 0}, "structure_from_the_learned_potentials": {"cell_angstrom": [10.5, 10.5, 30.0], "elements": "Si O O O O Si O Si O O O O O O O O Si O O O O Si Si O Si Si Si Si O O O O O O O O O Si O O O Si Si O O O Si O Si Si Si Si O O Si O O O O O O O Si Si O O Si Si O Si O O Hf O O O Hf O O Hf O Hf Hf Hf O O O Hf Hf Hf O O O O O O O O O O O Hf O Hf Hf O O O Hf Hf O Hf O Hf O O O O O Hf Hf O O O O O Hf O O O O Hf Hf O Hf O O O O O O O Hf Hf O V V O Dy O O V O O O O O O O V O V O O O V O Dy O O", "tags": "11111001100110100000000001110111011111111100100110011011011010110000000121211111112121121212121212212222112111111121222221222111221221112222122211111111111111111111111111", "positions_angstrom": [[3.078, 4.886, 13.791], [7.918, 4.906, 11.738], [3.314, 4.548, 19.205], [3.532, 6.955, 11.274], [3.958, 10.33, 10.448], [8.188, 0.898, 6.891], [1.486, 5.811, 5.242], [2.479, 9.966, 10.978], [10.491, 3.128, 11.22], [5.612, 6.841, 7.239], [10.018, 4.666, 8.502], [8.058, 3.003, 10.073], [0.896, 6.975, 12.18], [2.063, 1.444, 7.862], [8.606, 9.109, 10.579], [3.98, 1.221, 5.914], [5.26, 0.381, 6.484], [0.76, 6.857, 7.558], [5.217, 0.581, 8.085], [10.128, 4.132, 5.995], [8.543, 2.496, 7.218], [6.962, 6.324, 8.037], [1.515, 7.2, 6.152], [6.756, 0.891, 6.079], [4.861, 9.972, 9.193], [1.932, 7.037, 10.927], [9.401, 2.134, 10.516], [0.719, 3.412, 12.641], [9.312, 0.175, 5.917], [2.441, 10.25, 12.559], [9.134, 6.755, 13.548], [5.594, 3.686, 10.97], [3.102, 7.544, 6.365], [1.853, 8.577, 10.435], [3.313, 1.155, 14.706], [4.468, 4.138, 13.405], [6.244, 9.436, 9.813], [2.74, 1.223, 13.238], [1.512, 0.505, 10.251], [10.118, 1.546, 9.174], [6.722, 5.398, 9.391], [10.445, 7.714, 13.274], [1.259, 4.335, 5.956], [4.125, 8.691, 8.5], [1.536, 5.909, 9.827], [7.865, 5.227, 7.172], [2.407, 1.551, 6.232], [7.459, 9.692, 13.096], [6.216, 9.502, 14.173], [0.943, 5.465, 8.379], [9.067, 4.085, 7.251], [7.719, 9.165, 9.223], [6.143, 8.512, 15.465], [0.387, 9.993, 7.781], [8.7, 9.888, 12.022], [1.322, 2.031, 13.195], [1.448, 0.438, 5.536], [8.961, 0.95, 11.586], [6.378, 2.385, 12.969], [7.754, 7.709, 8.47], [10.008, 4.085, 13.53], [8.077, 10.421, 8.236], [7.061, 4.244, 10.5], [5.006, 3.043, 12.344], [0.643, 8.482, 5.599], [5.111, 9.277, 6.16], [0.287, 9.986, 6.158], [4.492, 8.036, 7.043], [2.027, 2.975, 5.498], [0.948, 0.635, 8.783], [1.867, 4.512, 7.459], [3.813, 1.967, 12.202], [8.534, 9.691, 23.219], [6.372, 0.855, 18.994], [4.653, 9.684, 24.705], [6.023, 3.891, 18.585], [10.259, 0.884, 20.607], [3.589, 9.649, 21.02], [8.843, 0.754, 19.216], [2.574, 4.897, 17.188], [0.7, 6.181, 20.358], [4.787, 7.872, 20.591], [0.699, 0.929, 24.316], [2.395, 2.691, 19.339], [7.418, 0.942, 22.936], [8.743, 6.29, 21.114], [3.497, 6.471, 13.813], [5.95, 0.937, 24.33], [4.906, 8.057, 17.068], [3.291, 6.175, 23.225], [0.907, 1.222, 18.678], [1.844, 9.677, 24.744], [3.041, 2.926, 17.314], [4.653, 6.178, 24.707], [3.707, 6.208, 21.205], [1.845, 6.174, 24.744], [6.096, 9.58, 20.832], [7.098, 6.19, 24.758], [1.848, 2.675, 24.743], [1.096, 8.855, 17.339], [4.703, 4.434, 22.742], [0.701, 7.927, 24.321], [4.699, 0.932, 22.744], [0.7, 4.427, 24.32], [10.187, 4.5, 20.615], [6.036, 2.984, 16.031], [4.656, 2.686, 24.699], [3.644, 1.074, 19.092], [7.644, 2.529, 19.386], [10.211, 7.872, 20.685], [3.079, 7.258, 16.337], [4.984, 0.924, 20.618], [0.831, 3.864, 18.296], [7.714, 6.326, 19.216], [9.946, 0.941, 22.732], [3.556, 2.694, 21.086], [9.95, 7.936, 22.737], [4.703, 7.926, 22.747], [9.903, 9.69, 24.69], [5.95, 4.437, 24.332], [8.536, 6.19, 23.225], [6.386, 8.107, 18.578], [7.421, 7.938, 22.939], [7.099, 2.688, 24.752], [7.096, 9.688, 24.749], [0.791, 9.587, 20.414], [4.769, 4.49, 20.606], [6.067, 6.118, 20.313], [2.172, 0.927, 22.928], [9.904, 6.185, 24.698], [8.804, 9.655, 21.141], [8.534, 2.691, 23.221], [3.289, 9.678, 23.226], [0.82, 2.758, 20.73], [7.547, 9.668, 19.483], [8.892, 7.991, 19.127], [9.948, 4.439, 22.736], [2.177, 7.925, 22.935], [7.421, 4.444, 22.941], [2.173, 4.426, 22.93], [4.092, 9.789, 17.116], [9.906, 2.687, 24.692], [5.952, 7.934, 24.334], [3.289, 2.678, 23.222], [0.418, 2.232, 16.051], [1.394, 7.588, 16.312], [6.12, 4.538, 17.021], [4.935, 9.011, 13.249], [4.306, 1.352, 16.524], [5.915, 6.604, 12.55], [8.768, 2.677, 17.582], [10.47, 2.424, 17.543], [0.878, 6.162, 17.048], [8.807, 2.568, 21.063], [3.764, 7.873, 18.899], [7.34, 5.686, 17.212], [8.422, 1.837, 14.67], [9.964, 9.173, 12.757], [6.058, 2.734, 20.758], [8.59, 5.087, 13.335], [4.725, 5.498, 16.924], [6.889, 2.13, 14.618], [6.07, 0.521, 14.891], [0.721, 7.857, 14.684], [7.529, 4.538, 14.43], [4.535, 7.348, 12.702], [1.959, 4.487, 12.654], [2.476, 9.686, 18.912], [2.528, 4.559, 15.245], [8.597, 4.502, 19.366]]}, "structure_after_r2SCAN": {"cell_angstrom": [10.5, 10.5, 30.0], "elements": "Si O O O O Si O Si O O O O O O O O Si O O O O Si Si O Si Si Si Si O O O O O O O O O Si O O O Si Si O O O Si O Si Si Si Si O O Si O O O O O O O Si Si O O Si Si O Si O O Hf O O O Hf O O Hf O Hf Hf Hf O O O Hf Hf Hf O O O O O O O O O O O Hf O Hf Hf O O O Hf Hf O Hf O Hf O O O O O Hf Hf O O O O O Hf O O O O Hf Hf O Hf O O O O O O O Hf Hf O V V O Dy O O V O O O O O O O V O V O O O V O Dy O O", "tags": "11111001100110100000000001110111011111111100100110011011011010110000000121211111112121121212121212212222112111111121222221222111221221112222122211111111111111111111111111", "positions_angstrom": [[3.244, 4.827, 13.649], [8.046, 4.886, 11.783], [3.82, 4.494, 18.87], [3.65, 6.878, 11.12], [3.939, 10.36, 10.413], [8.188, 0.898, 6.891], [1.486, 5.811, 5.242], [2.486, 9.949, 10.964], [10.593, 3.11, 11.208], [5.612, 6.841, 7.239], [10.018, 4.666, 8.502], [8.15, 3.025, 10.087], [1.104, 6.938, 12.215], [2.063, 1.444, 7.862], [8.728, 9.08, 10.476], [3.98, 1.221, 5.914], [5.26, 0.381, 6.484], [0.76, 6.857, 7.558], [5.217, 0.581, 8.085], [10.128, 4.132, 5.995], [8.543, 2.496, 7.218], [6.962, 6.324, 8.037], [1.515, 7.2, 6.152], [6.756, 0.891, 6.079], [4.861, 9.972, 9.193], [2.034, 7.002, 10.888], [9.486, 2.146, 10.497], [0.878, 3.41, 12.591], [9.312, 0.175, 5.917], [2.508, 10.231, 12.54], [9.312, 6.794, 13.495], [5.703, 3.681, 10.938], [3.102, 7.544, 6.365], [1.919, 8.542, 10.424], [3.567, 1.093, 14.595], [4.641, 4.06, 13.361], [6.258, 9.439, 9.816], [2.883, 1.2, 13.186], [1.464, 0.45, 10.262], [10.159, 1.596, 9.127], [6.807, 5.422, 9.42], [10.655, 7.732, 13.261], [1.259, 4.335, 5.956], [4.125, 8.691, 8.5], [1.54, 5.892, 9.821], [7.865, 5.227, 7.172], [2.407, 1.551, 6.232], [7.657, 9.547, 12.921], [6.443, 9.275, 13.979], [0.943, 5.465, 8.379], [9.067, 4.085, 7.251], [7.732, 9.161, 9.206], [6.468, 8.197, 15.173], [0.387, 9.993, 7.781], [8.9, 9.838, 11.904], [1.482, 2.047, 13.18], [1.448, 0.438, 5.536], [9.087, 0.915, 11.517], [6.508, 2.262, 12.846], [7.754, 7.709, 8.47], [10.204, 4.149, 13.5], [8.077, 10.421, 8.236], [7.164, 4.269, 10.517], [5.141, 2.967, 12.282], [0.643, 8.482, 5.599], [5.111, 9.277, 6.16], [0.287, 9.986, 6.158], [4.492, 8.036, 7.043], [2.027, 2.975, 5.498], [0.948, 0.635, 8.783], [1.867, 4.512, 7.459], [3.917, 1.936, 12.107], [9.176, 9.648, 22.85], [7.027, 0.825, 18.636], [5.295, 9.641, 24.336], [6.648, 3.851, 18.057], [10.888, 0.816, 20.277], [4.246, 9.63, 20.662], [9.597, 0.793, 18.679], [2.841, 4.8, 16.988], [1.299, 6.11, 19.944], [5.459, 7.832, 20.249], [1.341, 0.886, 23.947], [2.969, 2.572, 19.021], [8.061, 0.899, 22.567], [9.363, 6.25, 20.744], [3.671, 6.414, 13.671], [6.592, 0.894, 23.96], [5.297, 7.825, 16.841], [3.933, 6.132, 22.856], [1.596, 1.04, 18.513], [2.486, 9.634, 24.374], [3.506, 2.869, 17.018], [5.295, 6.135, 24.338], [4.33, 6.173, 20.848], [2.487, 6.131, 24.375], [6.752, 9.565, 20.469], [7.74, 6.147, 24.388], [2.49, 2.632, 24.374], [1.462, 8.627, 17.402], [5.345, 4.391, 22.372], [1.343, 7.884, 23.951], [5.341, 0.889, 22.375], [1.342, 4.384, 23.95], [10.79, 4.422, 20.223], [6.443, 2.786, 15.709], [5.298, 2.643, 24.329], [4.293, 0.994, 18.708], [8.204, 2.552, 18.987], [10.818, 7.794, 20.292], [3.327, 6.95, 16.327], [5.62, 0.888, 20.255], [1.265, 3.629, 18.03], [8.291, 6.284, 18.85], [10.588, 0.898, 22.363], [4.176, 2.616, 20.72], [10.592, 7.893, 22.367], [5.345, 7.884, 22.378], [10.545, 9.648, 24.321], [6.592, 4.394, 23.962], [9.178, 6.147, 22.856], [6.88, 8.085, 18.288], [8.063, 7.896, 22.57], [7.741, 2.645, 24.382], [7.738, 9.645, 24.38], [1.413, 9.501, 20.226], [5.312, 4.467, 20.239], [6.655, 6.033, 19.937], [2.814, 0.884, 22.559], [10.546, 6.142, 24.329], [9.404, 9.704, 20.722], [9.176, 2.648, 22.852], [3.931, 9.635, 22.857], [1.439, 2.704, 20.459], [8.164, 9.649, 19.082], [9.45, 7.959, 18.766], [10.59, 4.396, 22.366], [2.819, 7.882, 22.566], [8.063, 4.401, 22.572], [2.815, 4.383, 22.561], [4.469, 9.562, 16.778], [10.549, 2.644, 24.323], [6.594, 7.891, 23.965], [3.931, 2.636, 22.852], [0.814, 1.682, 15.941], [1.656, 7.444, 16.258], [6.745, 4.577, 16.512], [5.108, 8.904, 13.079], [4.721, 1.209, 16.328], [6.035, 6.488, 12.346], [9.24, 2.686, 17.154], [10.829, 2.08, 17.369], [1.048, 6.025, 16.883], [9.408, 2.501, 20.66], [4.294, 7.753, 18.668], [7.907, 5.759, 16.882], [8.716, 1.736, 14.374], [10.183, 9.157, 12.645], [6.641, 2.744, 20.334], [8.772, 5.133, 13.346], [5.323, 5.477, 16.473], [7.143, 1.818, 14.412], [6.342, 0.247, 14.762], [0.925, 7.886, 14.675], [7.716, 4.712, 14.523], [4.68, 7.262, 12.522], [2.147, 4.449, 12.483], [3.054, 9.601, 18.69], [2.623, 4.494, 15.066], [9.168, 4.468, 19.002]]}, "notes_on_the_results": {"known_limit": "Where our DFT code holds a lanthanide's 4f shell in the core, it uses pslibrary's PAW files with an added f projector. That projector was set by agreement with VASP, so a repeat in VASP isn't wholly independent. "}, "run_times": ["melt and quench of 2 cells with the learned potential PET-MAD, 64 runs (170 atoms): 2,067 to 5,485 s each on 4 vCPUs (AMD EPYC, Intel Xeon).", "r²SCAN relaxation in our DFT code, 127 runs (170 atoms): 118 to 1,572 s each on 16 vCPUs (AMD EPYC, Intel Xeon).", "HSE06 single point in our DFT code, 4 runs (170 atoms): 917 to 1,765 s each on 16 vCPUs (AMD EPYC, Intel Xeon)."]}